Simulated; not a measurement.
{"conductor": "NiAl (CsCl type)", "grain_boundary": "asymmetric 38.8° boundary (-8 -11 10)/(16 -5 -2) (Σ95)", "series": ["Asymmetric high-angle grain boundaries in NiAl (CsCl type)", "The asymmetric 38.8° boundary (-8 -11 10)/(16 -5 -2) (Σ95) in cubic conductors"], "method_of_the_energies": "Plane-wave PAW DFT in our DFT code, at 0 K, without vibrations or spin–orbit coupling. The periodic cell has 368 atoms, and two boundaries about 16 Å apart, which an inversion makes alike. r²SCAN relaxed its atoms (to 0.015 eV/Å, on a coarser mesh, and without the program's test for saddles) and its third vector. The energies are single points on a mesh of 16 k-points in the whole zone, in a single layer along the normal, with a Gaussian smearing of 0.15 eV extrapolated to none, and with the search for lower electronic states on. Those in PBEsol and RPBE are on r²SCAN's structures, scaled evenly to each method's own bulk volume. The plane waves fade out smoothly around 480 eV in r²SCAN, 450 eV in PBEsol and 450 eV in RPBE. The boundary's energy is the excess over the perfect crystal, on the same k-points in the plane, so that much of their error cancels.", "method_of_the_resistance": "Landauer transmission at zero bias between two semi-infinite perfect crystals, from plane-wave PAW DFT in our DFT code, in r²SCAN, PBEsol and LAK (the meta-GGA of Lebeda, Aschebrock and Kümmel), all on one structure. The junction's potential comes from a slab of 539 atoms, with about 15 Å or more of each crystal, k-points that span 38 Å or more, a Gaussian smearing of 0.1 eV and no search for lower electronic states. Each crystal's potential comes from a bulk run of its own. The plane waves fade out smoothly around 480 eV in r²SCAN, 360 eV in PBEsol and 570 eV in LAK. The conductance per area, G, is averaged over the electrons' energies at 300 K, with the atoms at rest, and is summed over 42 inequivalent k-points in r²SCAN, on a fixed mesh of 10×8. With G₁ and G₂ the perfect crystals' ballistic conductances, the specific resistance is 1/G − (1/G₁ + 1/G₂)/2, a formula that takes the arriving electrons' directions to be randomised. 1 fΩ m² is 10⁻¹⁵ Ω m². The junction is one boundary of the periodic cell, cut midway to the next on each side, and not relaxed again. The program's second, refined self-consistent run was left out.", "structure_found_by": "Learned potentials only proposed the structures. 4 independent searches, and one more from their best, made 8,851 trials on the learned NEP89 and PET-MAD-XS, many with annealing, that varied the grains' slide and the boundary's number of atoms, and exchanged unlike atoms, at the crystal's own composition. The learned PET-MAD ranked the best, and another learned potential annealed the lowest again. r²SCAN relaxed 19 candidates, and this is the lowest that ended soundly, as the relaxation's mesh ranked them. No larger repeat was tried, and the search kept the boundary to a layer about 10 Å thick.", "tests": "These tests began from our usual meshes, which have a single layer of k-points along the normal. We tested one randomly drawn high-angle boundary in each of nine conductors, in r²SCAN. Grains about 1.7 times as thick changed the energy by at most 3%. Outside MoSi2, they changed the resistance by 4% in Cu and by under 2% in the rest. In six, 18 Å of each crystal in place of 11, and a finer sum over k-points, each changed the resistance by under 1%. MoSi2's changed by 7% with a longer slab and by 2% with a finer sum. Searches twice as long, from other seeds, changed the energy by at most 1.9% for eight boundaries in elemental metals and eight in compounds, but two of their resistances by 5 and 9%. For one boundary each in CoAl, RhAl, IrAl, NiSi and NiSi2, 22 Å of each crystal in place of 15 changed the resistance by at most 0.4%, though a crystal's potential had strayed by up to 0.5 eV. On 15 ordered grain boundaries in 11 conductors, 25 Å of each crystal in the slab changed the resistance by at most 0.5%. As a second code, SIESTA with TBtrans repeated 21 of our smaller general boundaries and faults in PBEsol, on the same structures and by the same formula. Of those, 9 had guests, and all were drawn at random. Our DFT code's whole resistance differed from SIESTA's by a median 0.9%, and by at most 19%.", "lab_check": "We found no usable measurement of the resistance of a boundary or fault in such a compound. On elemental metals' clean boundaries this method missed its lab check, as in earlier studies, since real polycrystals resisted up to several times as much. These energies haven't been compared with measurements.", "geometry": {"chosen": "At random, from the boundaries with unlike planes on the two sides that fit a small periodic cell, are turned by over 15° and lie over 10° from a symmetric one, leaving out those near Σ3 to Σ11. It stands for a general boundary, but isn't a draw from a real film's.", "lower grain": {"plane": "(-8 -11 10)", "along_x": "[-1 -2 -3]"}, "upper grain": {"plane": "(16 -5 -2)", "along_x": "[-1 -2 -3]"}, "disorientation_deg": 38.8, "that_smallest_equivalent_rotation's_axis_from_the_boundary's_normal_deg": 90, "sigma": 95, "largest_strain_of_either_grain_in_the_plane_percent": 0.0, "r²SCAN_lattice_constants_A": [2.864, 2.864, 2.864]}, "energy_J_m2": {"r²SCAN": 1.27, "PBEsol": 1.17, "RPBE": 1.04}, "resistance": {"r²SCAN": {"specific_resistance_fOhm_m2": 0.894, "conductance_per_fOhm_m2": 0.5368, "perfect_crystal's_ballistic_conductance_per_fOhm_m2": {"lower grain": 1.07, "upper grain": 0.996}, "percent_of_channels_reflected": {"lower grain": 49.8, "upper grain": 46.1}, "percent_that_must_reflect_for_want_of_a_channel_at_the_same_wavevector_of_this_cell": {"lower grain": 8.0, "upper grain": 1.0}, "change_in_the_resistance_on_every_other_k_point_percent": -0.5}, "PBEsol": {"specific_resistance_fOhm_m2": 0.863, "conductance_per_fOhm_m2": 0.5474, "perfect_crystal's_ballistic_conductance_per_fOhm_m2": {"lower grain": 1.08, "upper grain": 1.0}, "percent_of_channels_reflected": {"lower grain": 49.1, "upper grain": 45.3}, "percent_that_must_reflect_for_want_of_a_channel_at_the_same_wavevector_of_this_cell": {"lower grain": 8.0, "upper grain": 1.0}, "change_in_the_resistance_on_every_other_k_point_percent": -0.4}, "LAK": {"specific_resistance_fOhm_m2": 0.938, "conductance_per_fOhm_m2": 0.5241, "perfect_crystal's_ballistic_conductance_per_fOhm_m2": {"lower grain": 1.07, "upper grain": 0.996}, "percent_of_channels_reflected": {"lower grain": 50.9, "upper grain": 47.4}, "percent_that_must_reflect_for_want_of_a_channel_at_the_same_wavevector_of_this_cell": {"lower grain": 8.0, "upper grain": 1.0}, "change_in_the_resistance_on_every_other_k_point_percent": -0.4}}, "its_range_across_methods_as_percent_of_their_mean": 8.4, "resistivity_that_one_such_boundary_across_a_line_every_10_nm_would_add_uOhm_cm": {"r²SCAN": 8.94, "PBEsol": 8.63, "LAK": 9.38}, "resistance_over_that_of_a_wall_that_scatters_every_electron_at_random": {"r²SCAN": 0.92, "PBEsol": 0.89, "LAK": 0.97}, "copper_by_the_same_methods": {"of": "the same boundary", "specific_resistance_fOhm_m2": {"r²SCAN": 0.206, "PBEsol": 0.206, "LAK": 0.211}, "this_one's_over_that": {"r²SCAN": 4.3, "PBEsol": 4.2, "LAK": 4.4}}, "another_form_of_this_boundary": {"about": "In r²SCAN, the highest form on which one of the searches ended, as the relaxation's mesh ranked them.", "energy_J_m2": 1.29, "specific_resistance_fOhm_m2": 0.944}, "the_boundary": {"about": "In r²SCAN, against the perfect crystal with as many atoms. An atom is disturbed if its dozen or so nearest neighbours lie, as a root mean square, over 0.25 Å from their places on either side, where one of the wrong element counts as missing.", "repeat's_area_A2": 138.4, "excess_volume_A3_per_A2": 0.33, "disturbed_atoms_per_nm2": 50.6, "thickness_of_their_layer_A": 8.6, "change_in_pairs_within_2.67_A_per_nm2": {"Al–Al": 5.1, "Al–Ni": -35.4, "Ni–Ni": 21.7}, "shortest_distances_A": {"Al–Al": {"here": 2.47, "in_the_bulk": 2.86}, "Al–Ni": {"here": 2.26, "in_the_bulk": 2.48}, "Ni–Ni": {"here": 2.34, "in_the_bulk": 2.86}}, "roomiest_hole's_distance_to_its_atoms_A": {"here": 2.02, "in_the_bulk": 1.6}}, "structure": {"repeat_in_the_plane_A": [[10.7152, 0.0, 0.0], [-2.2961, 12.921, 0.0]], "lower_crystal": {"fills_the_heights_below_A": -0.042, "vectors_A": [[-10.7152, 0.0, 0.0], [2.2961, -12.921, 0.0], [3.8269, 1.3148, 0.1696]], "atoms_A": [["Ni", 0.0, 0.0, 0.0], ["Al", -2.296, 0.544, -0.763]]}, "atoms_between_A": [["Ni", 0.0, 0.0, 0.0], ["Al", 6.12, 7.124, 0.072], ["Ni", 3.85, 1.335, 0.145], ["Al", -0.766, 8.435, 0.292], ["Ni", 7.666, 2.642, 0.335], ["Al", 3.052, 9.739, 0.473], ["Ni", 0.758, 3.963, 0.521], ["Al", 6.886, 11.053, 0.595], ["Ni", 4.6, 5.27, 0.637], ["Al", 0.018, 12.394, 0.733], ["Ni", 8.404, 6.576, 0.789], ["Al", 6.133, 0.769, 0.933], ["Ni", 1.511, 7.874, 1.043], ["Al", 9.953, 2.072, 1.105], ["Ni", 5.344, 9.196, 1.219], ["Al", 3.057, 3.421, 1.259], ["Ni", -1.508, 10.539, 1.358], ["Al", 6.875, 4.732, 1.417], ["Ni", 2.327, 11.845, 1.549], ["Al", -0.01, 6.037, 1.649], ["Ni", 8.432, 0.206, 1.724], ["Al", 3.81, 7.337, 1.784], ["Ni", 1.559, 1.56, 1.853], ["Al", 7.66, 8.665, 1.897], ["Ni", 5.36, 2.887, 1.97], ["Al", 0.78, 9.973, 2.109], ["Ni", 9.169, 4.17, 2.141], ["Al", 4.591, 11.265, 2.35], ["Ni", 2.244, 5.502, 2.448], ["Al", 8.425, 12.604, 2.474], ["Ni", 6.09, 6.811, 2.581], ["Al", 3.841, 1.015, 2.63], ["Al", 7.636, 2.319, 2.77], ["Ni", -0.742, 8.136, 2.773], ["Al", 0.738, 3.633, 2.946], ["Ni", 3.054, 9.404, 2.955], ["Ni", 6.916, 10.712, 3.036], ["Al", 4.572, 4.942, 3.085], ["Ni", 0.024, 12.049, 3.157], ["Al", 8.419, 6.261, 3.168], ["Ni", 6.13, 0.438, 3.422], ["Al", 1.508, 7.56, 3.546], ["Ni", 9.908, 1.757, 3.598], ["Ni", 3.015, 3.112, 3.736], ["Al", 5.326, 8.896, 3.738], ["Al", -1.545, 10.208, 3.86], ["Ni", 6.859, 4.448, 3.899], ["Al", 2.315, 11.52, 4.016], ["Ni", 3.847, 7.005, 4.151], ["Al", 6.102, 12.792, 4.154], ["Ni", -0.04, 5.681, 4.159], ["Al", 1.538, 1.227, 4.245], ["Ni", 7.626, 8.307, 4.251], ["Al", 5.35, 2.539, 4.397], ["Ni", 0.758, 9.702, 4.535], ["Al", 9.163, 3.847, 4.589], ["Ni", 4.519, 10.981, 4.936], ["Ni", 8.389, 12.312, 4.98], ["Al", 2.237, 5.268, 5.023], ["Ni", 3.848, 0.667, 5.133], ["Ni", 7.64, 1.957, 5.198], ["Al", -0.697, 7.852, 5.276], ["Al", 5.933, 6.452, 5.335], ["Ni", 0.785, 3.307, 5.336], ["Al", 2.975, 9.002, 5.416], ["Ni", 4.459, 4.504, 5.418], ["Ni", 8.331, 6.052, 5.441], ["Al", 6.876, 10.443, 5.444], ["Al", 0.006, 11.797, 5.534], ["Al", 6.083, 0.177, 5.994], ["Al", 9.899, 1.549, 6.071], ["Ni", 5.252, 8.74, 6.269], ["Al", 3.109, 2.652, 6.286], ["Al", 7.181, 4.11, 6.4], ["Ni", -1.557, 10.067, 6.448], ["Ni", 2.305, 11.225, 6.492], ["Ni", 6.152, 12.513, 6.536], ["Ni", 3.669, 6.72, 6.551], ["Al", 7.645, 8.134, 6.567], ["Ni", 1.379, 0.942, 6.581], ["Al", -0.568, 5.329, 6.717], ["Ni", 5.539, 2.39, 6.744], ["Al", 0.74, 9.563, 7.077], ["Al", 1.488, 7.094, 7.24], ["Ni", 5.236, 4.799, 7.605], ["Al", 7.743, 1.715, 7.632], ["Al", 4.528, 10.925, 7.642], ["Ni", 4.169, 0.521, 7.71], ["Al", 0.744, 3.217, 7.735], ["Ni", 6.799, 10.169, 7.76], ["Ni", 3.086, 9.007, 7.784], ["Ni", -0.063, 11.778, 7.79], ["Ni", -0.874, 7.682, 7.818], ["Ni", 7.608, 6.055, 7.819], ["Al", 8.268, 12.09, 7.829], ["Al", 2.925, 4.92, 7.991], ["Al", 5.334, 7.047, 8.21], ["Ni", 9.084, 3.809, 8.424], ["Ni", 10.187, 1.421, 8.632], ["Al", 2.067, 1.08, 8.76], ["Ni", 0.64, 5.456, 8.86], ["Al", 4.494, 2.708, 8.865], ["Ni", 5.992, 12.643, 8.991], ["Al", 7.611, 8.293, 9.031], ["Al", -1.008, 9.984, 9.037], ["Ni", 3.044, 7.038, 9.192], ["Al", 1.704, 11.482, 9.203], ["Al", 6.824, 4.212, 9.223], ["Ni", 5.271, 9.022, 9.469], ["Al", 6.016, 0.439, 9.538], ["Al", 9.128, 6.023, 9.606], ["Ni", 2.246, 3.314, 9.726], ["Al", 0.72, 7.771, 9.816], ["Ni", 7.531, 10.591, 10.004], ["Ni", 4.51, 4.915, 10.037], ["Al", 8.352, 2.065, 10.134], ["Al", 2.989, 9.359, 10.203], ["Ni", -0.83, 12.158, 10.205], ["Ni", 6.741, 6.479, 10.304], ["Al", -0.108, 3.66, 10.367], ["Ni", 3.766, 0.925, 10.447], ["Al", 5.2, 11.102, 10.586], ["Ni", 9.227, 8.297, 10.737], ["Al", 2.207, 5.468, 10.787], ["Al", 7.601, 12.842, 10.834], ["Ni", 6.017, 2.617, 10.888], ["Ni", 0.704, 9.965, 11.012], ["Al", 4.537, 7.166, 11.083], ["Ni", 8.334, 4.288, 11.191], ["Al", 1.435, 1.511, 11.29], ["Ni", 2.908, 11.609, 11.34], ["Al", 6.791, 8.802, 11.483], ["Ni", -0.077, 5.987, 11.496], ["Al", 3.747, 3.165, 11.621], ["Ni", 7.525, 0.361, 11.623], ["Al", -1.612, 10.492, 11.812], ["Ni", 2.215, 7.686, 11.823], ["Al", 6.041, 4.839, 11.968], ["Ni", 9.857, 2.076, 12.097], ["Al", 0.667, 12.176, 12.112], ["Ni", 4.49, 9.377, 12.182], ["Al", 8.333, 6.541, 12.264], ["Ni", 1.433, 3.724, 12.34], ["Al", 5.257, 0.898, 12.442], ["Ni", 6.798, 11.065, 12.527], ["Al", -0.05, 8.208, 12.642], ["Ni", 3.759, 5.405, 12.688], ["Al", 7.555, 2.576, 12.809], ["Ni", -1.64, 12.727, 12.847], ["Al", 2.209, 9.89, 12.96], ["Ni", 6.046, 7.07, 13.041], ["Al", 9.868, 4.289, 13.132], ["Ni", 2.98, 1.46, 13.229], ["Al", 4.487, 11.588, 13.288], ["Ni", 8.349, 8.749, 13.402], ["Al", 1.453, 5.955, 13.464], ["Ni", 5.27, 3.124, 13.568], ["Al", 9.076, 0.337, 13.626], ["Ni", -0.079, 10.438, 13.717], ["Al", 3.745, 7.628, 13.798], ["Ni", 7.578, 4.814, 13.889], ["Al", 0.683, 2.01, 13.995], ["Ni", 2.193, 12.108, 14.057], ["Al", 6.033, 9.308, 14.141], ["Ni", -0.851, 6.491, 14.232], ["Al", 2.97, 3.694, 14.317], ["Ni", 6.784, 0.875, 14.417], ["Al", 8.33, 10.995, 14.489], ["Ni", 1.447, 8.174, 14.58], ["Al", 5.273, 5.366, 14.668], ["Ni", 9.095, 2.562, 14.74], ["Al", -0.106, 12.663, 14.829], ["Ni", 3.739, 9.853, 14.892], ["Al", 7.563, 7.032, 15.005], ["Ni", 0.68, 4.241, 15.076], ["Al", 4.493, 1.41, 15.175], ["Ni", 6.029, 11.532, 15.219], ["Al", -0.858, 8.718, 15.348], ["Ni", 2.97, 5.918, 15.423], ["Al", 6.799, 3.105, 15.518], ["Ni", 10.613, 0.296, 15.608], ["Al", 1.435, 10.4, 15.683], ["Ni", 5.265, 7.593, 15.778], ["Al", 9.092, 4.786, 15.854], ["Ni", 2.201, 1.968, 15.934]], "upper_crystal": {"fills_the_heights_above_A": 15.976, "vectors_A": [[10.7152, 0.0, 0.0], [-2.2961, 12.921, 0.0], [-3.0615, -5.6218, 0.1696]], "atoms_A": [["Ni", 2.201, 1.968, 15.934], ["Al", -0.095, 2.512, 16.697]]}}, "notes_on_the_results": {"doubts": ["In r²SCAN another form, within 0.02 J/m² of this one, resists 6% more."]}, "run_times": ["r²SCAN relaxation of the bulk, in our DFT code (2 atoms): 6 s on 16 vCPUs (AMD EPYC).", "search for the boundary's low forms, on the learned potentials NEP89, PET-MAD-XS and PET-MAD, 5 runs: 8,744 to 8,829 s each on 32 vCPUs (AMD EPYC).", "anneals by molecular dynamics, and relaxations with a learned potential, and not DFT, 3 runs (356 to 388 atoms): 741 to 972 s each on one shared H100.", "r²SCAN relaxation of a form of the boundary, in our DFT code, 19 runs (356 to 388 atoms): 13 to 24 s each on one H100.", "r²SCAN single points of the grains' perfect crystals, in our DFT code, 2 runs (2 atoms): 11 to 22 s each on one H100.", "r²SCAN single point of the bicrystal, in our DFT code, 2 runs (368 to 388 atoms): 83 to 97 s each on one H100.", "PBEsol relaxation of the bulk, in our DFT code (2 atoms): 6 s on 16 vCPUs (AMD EPYC).", "PBEsol single point of the bicrystal, in our DFT code (368 atoms): 38 s on one H100.", "PBEsol single points of the grains' perfect crystals, in our DFT code (2 atoms): 16 s on one H100.", "RPBE relaxation of the bulk, in our DFT code (2 atoms): 6 s on 16 vCPUs (AMD EPYC).", "RPBE single point of the bicrystal, in our DFT code (368 atoms): 59 s on one H100.", "RPBE single points of the grains' perfect crystals, in our DFT code (2 atoms): 17 s on one H100.", "r²SCAN transmission in our DFT code, 2 runs (539 to 549 atoms): 658 to 674 s each on one H100.", "PBEsol transmission in our DFT code (539 atoms): 312 s on one H100.", "LAK transmission in our DFT code (539 atoms): 987 s on one H100."]}